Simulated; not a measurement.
{"formula": "PdPt2Cu", "space_group": "Imma", "property": "optical response and colour of a metal", "method": {"name": "r²SCAN", "program": "dft", "known_error": "In our tests on 21 metals, its reflectance near 633 nm missed the measured one by 4 percentage points in the median, but by 19 to 28 in copper, TiN and AuAl₂, and in an earlier test by 38 in VN."}, "notes": ["The spectrum is that of independent particles, without local fields or spin–orbit coupling. The free electrons' damping isn't calculated, but taken as 0.1 eV. The transitions between bands are smeared by 0.1 eV, and their lifetimes, which would smooth peaks and dips, are left out.", "A reflectance is a flat surface's at normal incidence, and the colour is that of its mirror reflection in daylight. They and ε are means over polarisations. The film is free-standing and has that mean ε, and the sunlight is AM1.5G. The sphere is far smaller than the wavelength, and a value for a range is a mean over photon energy.", "r²SCAN puts the filled d bands of Cu too high, so any transitions from them begin too low, in a true metal by some tenths of an eV.", "The lowest plasmon is taken as the first energy at which ε₁ rises through zero with an ε₂ under 2, or under 5 if that zero is sharp."], "values": {"unscreened_plasma_energy_of_free_electrons_eV": 6.74, "least_unscreened_plasma_energy_over_polarisations_eV": 6.26, "polarisation_of_plasmon_and_onset": "along a", "lowest_plasmon_eV": null, "interband_onset_eV": null, "reflectance_percent": {"450 nm": 68, "550 nm": 72, "633 nm": 75, "650 nm": 75}, "permittivity_at_633_nm": {"ε1": -18, "ε2": 18}, "interband_ε2": {"0.5 eV": 127, "0.75 eV": 59, "1 eV": 37, "1.25 eV": 27, "1.5 eV": 23, "2 eV": 17, "3 eV": 9.2, "5 eV": 4.7}, "plasmonic_quality_−ε1/ε2_at_633_nm": 1.0, "colour_CIELAB": {"L*": 88, "a*": 1, "b*": 4, "C*": 4}, "sunlight_absorbed_by_an_opaque_piece_percent": 22, "daylight_through_a_10_nm_film_percent": 23, "width_of_hyperbolic_range_eV": 0.0, "absorption_of_a_small_sphere_in_water_um2_per_um3": {"400 to 700 nm": 15, "700 to 1350 nm": 2.5}, "mean_interband_ε2_from_800_to_2500_nm": 46}, "structure": {"cell": {"a": 5.469, "b": 7.745, "c": 5.424}, "sites": [["Pd", "4a", 0, 0, 0], ["Pt", "4b", 0, 0, 0.5], ["Pt", "4c", 0.25, 0.25, 0.25], ["Cu", "4d", 0.25, 0.25, 0.75]], "relaxed_in": "r²SCAN", "starting_structure": "a guess, made by putting other elements into another crystal's structure, and relaxing or resizing it with learned potentials"}, "ground_state": {"method": "r²SCAN", "program": "dft", "energy_above_hull_meV_per_atom": 0, "magnetic_order": "none"}, "notes_on_the_results": {"notes": ["The free electrons' plasma energy is 6.74 eV (7.3 along a, 6.3 along b and 6.6 along c). The plasmon is given for light polarised along a, where the crystal conducts best. That polarisation's ε₁ first rises through zero at 7.19 eV, but with an ε₂ of 3.6 that is too damped to count as a plasmon. With such a loss a zero counts only if its width is under a fifth of its energy, and this one's width is more than that energy. That polarisation has no plasmon up to 24 eV.", "For light polarised along a, the ε₂ of the transitions between bands is already over 1 at 0.3 eV, the lowest energy that is looked at, so no onset is given.", "At 633 nm, depending on the polarisation, it reflects 77% along a, 73% along b and 74% along c, a contrast of 3 points by the unrounded values.", "The absorption of a small sphere of it in water has no strong, clear peak between 0.5 and 5 eV, but rises to 102 μm² per μm³ by 5 eV. The sphere's plasmon needs ε₁ near −3.5 and a small ε₂.", "From 7.06 eV to 7.34 eV, ε₁ is negative for one polarisation and positive for another. But to count as hyperbolic it has to be larger in size than ε₂ in both, and no such range is 0.05 eV wide. Within that stretch it comes nearest at 7.23 eV, where ε is 0.03 + 3.6i along a, −0.09 + 3.8i along b and 0.09 + 3.6i along c."]}, "run_times": {"this_property": ["r²SCAN single point with independent-particle optics (8 atoms, 8×8×8 k-mesh, 141 bands, k·p interpolation between the k-points): 2.1 min on 4 vCPUs (AMD EPYC)."]}}